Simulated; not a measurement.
{"material": "amorphous Y₀.₆Ga₀.₄O₀.₉₁N₀.₃₉ on 4H-SiC", "family": "amorphous insulators on GaN and silicon carbide", "design": {"channel": "4H-SiC", "host": "Y", "guest": "Ga", "share": 0.4, "nitrogen": 0.3}, "what": "one cell of amorphous Y₀.₆Ga₀.₄O₀.₉₁N₀.₃₉", "formula": "Ga20Y30N20O45", "method": "Quenched from the melt with the learned potential PET-MAD, which also gave the vibrations, and relaxed with its cell in r²SCAN (our DFT code). The gap with vibrations is from one snapshot, so its difference from the gap at rest is noisy. A gap is at Γ. It passes over one filled level for every 20 anions, and up to as many empty ones that are spread over fewer than ten atoms. The optical permittivity is from r²SCAN in VASP.", "check_against_measurements": {"summary": "Barriers for holes were compared with 18 photoemission values from three groups, mostly of simple oxides on GaN. A change of insulator within one group's values was 0.63 eV off, against 1.03 eV for predicting no change, but among the metal oxides alone it was hardly better than predicting no change. Barriers for electrons failed the same check (1.6 eV off, no better than no change), and oxynitrides, the interface's own dipole and the other properties are unchecked.", "properties": {"barrier for holes": {"bar": "missed, with an error in a change of 0.63 eV, where 0.5 was allowed and predicting no change gives 1.03", "least_change_taken_as_resolved": "0.65 eV"}}, "failed": {"barrier for electrons": "an error in a change of 1.63 eV, against a bar of 0.50 and 1.60 for predicting no change"}}, "known_limit": "Against 12 measured cases on GaN and SiC, ten of this method's conduction edges were within about 0.8 eV, as often high as low. MgO's was about 3 eV too low, and that of an oxide of Al and Ti 1.5 eV too high. So a change in the barrier for electrons between insulators was no better than predicting none.", "caveats": ["By our own rule, a cell is partly crystallised if its cations' strongest Bragg peak is over half a perfect crystal's. Glassy ones have 0.15 to 0.4 of it, and some lie between.", "The hybrid's gaps of these glasses can miss those of real films by about 2 eV either way. Silica's is 9.9 eV against a measured 8.9 (Afanas'ev and Stesmans, 2000), and MgO's barriers on GaN are 2.3 eV for holes and 0.1 for electrons, against a measured 1.2 and 2.8 (Supardan and colleagues, 2019)."], "quench_ps": 13.8, "partly_crystallised": false, "density_g_cm3": 5.141, "optical_permittivity_zz": 4.398, "gap_ev": {"r2scan": 2.793, "hse06": 3.609, "dielectric_dependent_pbe0": 4.149, "dielectric_dependent_pbe0_with_vibrations": 4.116}, "cations": {"Ga": {"anions_around": 3.95, "median_bond_angstrom": 1.92}, "Y": {"anions_around": 6.2, "median_bond_angstrom": 2.33}}, "largest_force_left_ev_angstrom": 0.037, "structure_from_learned_potential": {"lattice_angstrom": [[11.786, 0.0, 0.0], [0.0, 11.786, 0.0], [0.0, 0.0, 11.786]], "sites_fractional": [["N", 0.0279, 0.6745, 0.4248], ["O", 0.6386, 0.4406, 0.7129], ["Y", 0.7339, 0.8155, 0.5125], ["N", 0.2074, 0.2641, 0.7673], ["Y", 0.5924, 0.1212, 0.1315], ["Ga", 0.4708, 0.1688, 0.7156], ["Ga", 0.9617, 0.0554, 0.4264], ["Y", 0.3322, 0.9257, 0.6379], ["N", 0.6545, 0.9367, 0.2092], ["Y", 0.8801, 0.1781, 0.7521], ["O", 0.9812, 0.3382, 0.6821], ["Y", 0.0874, 0.6631, 0.0574], ["Y", 0.84, 0.7418, 0.7741], ["O", 0.7315, 0.4451, 0.0352], ["Ga", 0.2259, 0.8248, 0.8623], ["Y", 0.9416, 0.9187, 0.9829], ["Ga", 0.4221, 0.9948, 0.9243], ["O", 0.2888, 0.3863, 0.5522], ["O", 0.0024, 0.2342, 0.9009], ["Ga", 0.2147, 0.008, 0.3813], ["O", 0.6623, 0.573, 0.2157], ["Ga", 0.0799, 0.6007, 0.8073], ["O", 0.784, 0.5863, 0.8428], ["Ga", 0.0796, 0.353, 0.8137], ["O", 0.7932, 0.319, 0.847], ["O", 0.5701, 0.4331, 0.4763], ["Ga", 0.4127, 0.4489, 0.4699], ["Y", 0.7034, 0.5473, 0.4193], ["O", 0.3269, 0.4803, 0.9083], ["O", 0.3862, 0.3398, 0.3498], ["N", 0.8277, 0.1493, 0.3706], ["O", 0.4097, 0.5623, 0.3629], ["O", 0.0439, 0.8385, 0.1412], ["Ga", 0.6133, 0.3443, 0.5962], ["O", 0.8872, 0.009, 0.1445], ["O", 0.1066, 0.046, 0.0522], ["N", 0.3166, 0.0991, 0.4737], ["O", 0.6679, 0.8004, 0.7065], ["O", 0.3214, 0.1181, 0.9835], ["Y", 0.1342, 0.2753, 0.2644], ["Y", 0.6109, 0.7401, 0.2554], ["Y", 0.3143, 0.4899, 0.225], ["Y", 0.0302, 0.9456, 0.6531], ["Y", 0.4173, 0.6244, 0.9781], ["N", 0.3417, 0.7638, 0.7678], ["O", 0.1377, 0.4738, 0.3005], ["O", 0.4304, 0.5528, 0.6377], ["N", 0.9914, 0.1181, 0.5777], ["Y", 0.6171, 0.4027, 0.176], ["O", 0.7877, 0.398, 0.323], ["Y", 0.9361, 0.7755, 0.2909], ["Ga", 0.6536, 0.8833, 0.0485], ["Y", 0.473, 0.9617, 0.3606], ["O", 0.9394, 0.4815, 0.4843], ["N", 0.8769, 0.922, 0.392], ["O", 0.4531, 0.4838, 0.1027], ["O", 0.9386, 0.6209, 0.1552], ["O", 0.9023, 0.8181, 0.6153], ["Y", 0.1838, 0.2129, 0.5752], ["Ga", 0.2587, 0.012, 0.0878], ["O", 0.9654, 0.3258, 0.1899], ["Y", 0.7137, 0.6296, 0.0094], ["O", 0.2677, 0.6654, 0.1248], ["Y", 0.8372, 0.4653, 0.7098], ["O", 0.7341, 0.2365, 0.1416], ["O", 0.1882, 0.9625, 0.7686], ["N", 0.5201, 0.2163, 0.5712], ["O", 0.7795, 0.7096, 0.353], ["Y", 0.6895, 0.1176, 0.518], ["O", 0.6268, 0.9592, 0.4682], ["N", 0.0838, 0.0833, 0.316], ["N", 0.1593, 0.916, 0.5084], ["Y", 0.3325, 0.4156, 0.7371], ["Ga", 0.4272, 0.2066, 0.4235], ["O", 0.4303, 0.7817, 0.2779], ["O", 0.5673, 0.5733, 0.8901], ["Ga", 0.0385, 0.0001, 0.19], ["O", 0.7312, 0.0736, 0.6971], ["N", 0.2656, 0.6632, 0.5027], ["O", 0.5696, 0.742, 0.0656], ["Y", 0.5943, 0.623, 0.701], ["Ga", 0.1499, 0.7654, 0.4723], ["Ga", 0.9212, 0.6489, 0.5462], ["Y", 0.3634, 0.3175, 0.9974], ["Ga", 0.4136, 0.7073, 0.4325], ["Ga", 0.789, 0.9968, 0.2782], ["Ga", 0.3055, 0.6562, 0.6588], ["N", 0.0787, 0.75, 0.8861], ["N", 0.2898, 0.9587, 0.2351], ["N", 0.7764, 0.8305, 0.9478], ["Y", 0.1384, 0.5003, 0.4977], ["Ga", 0.3222, 0.8125, 0.1643], ["O", 0.4653, 0.2924, 0.811], ["N", 0.0341, 0.4799, 0.9067], ["Y", 0.9017, 0.3623, 0.9978], ["N", 0.7658, 0.6163, 0.5887], ["N", 0.5726, 0.002, 0.9773], ["O", 0.9641, 0.0168, 0.825], ["O", 0.2518, 0.3281, 0.1392], ["N", 0.4512, 0.0225, 0.7628], ["Ga", 0.8314, 0.2579, 0.2565], ["Y", 0.9536, 0.4983, 0.2886], ["O", 0.577, 0.6971, 0.4462], ["O", 0.5259, 0.1407, 0.3144], ["O", 0.0982, 0.3093, 0.446], ["Y", 0.6388, 0.9565, 0.7978], ["O", 0.4142, 0.8536, 0.4973], ["O", 0.9699, 0.6103, 0.6947], ["Y", 0.1456, 0.1135, 0.8759], ["Y", 0.9199, 0.2942, 0.4975], ["Y", 0.6232, 0.3819, 0.8909], ["O", 0.1907, 0.5483, 0.7037], ["O", 0.537, 0.2795, 0.0434], ["O", 0.7637, 0.2919, 0.593], ["N", 0.3157, 0.8812, 0.9976]]}, "structure_after_r2scan": {"lattice_angstrom": [[12.123, -0.385, -0.066], [-0.385, 12.076, -0.149], [-0.066, -0.149, 11.181]], "sites_fractional": [["N", 0.0124, 0.6852, 0.4026], ["O", 0.6477, 0.4432, 0.7022], ["Y", 0.7522, 0.8218, 0.5154], ["N", 0.2005, 0.2789, 0.7781], ["Y", 0.5781, 0.103, 0.1224], ["Ga", 0.4683, 0.1786, 0.7176], ["Ga", 0.9668, 0.0604, 0.4302], ["Y", 0.3154, 0.9348, 0.6442], ["N", 0.6593, 0.9317, 0.2052], ["Y", 0.8778, 0.1819, 0.768], ["O", 0.9738, 0.3446, 0.6964], ["Y", 0.0758, 0.6626, 0.0519], ["Y", 0.829, 0.724, 0.7771], ["O", 0.7242, 0.438, 0.0468], ["Ga", 0.2132, 0.8431, 0.8762], ["Y", 0.9445, 0.9057, 0.9778], ["Ga", 0.4323, 0.9863, 0.9266], ["O", 0.3098, 0.385, 0.5477], ["O", 0.9979, 0.2582, 0.9214], ["Ga", 0.216, 0.0057, 0.3937], ["O", 0.6355, 0.5698, 0.2097], ["Ga", 0.0798, 0.6111, 0.8006], ["O", 0.8176, 0.5587, 0.8699], ["Ga", 0.0815, 0.3666, 0.8276], ["O", 0.7894, 0.3223, 0.8439], ["O", 0.5611, 0.4553, 0.4869], ["Ga", 0.4168, 0.4207, 0.4292], ["Y", 0.6957, 0.5544, 0.3958], ["O", 0.3374, 0.5021, 0.935], ["O", 0.4416, 0.3013, 0.3339], ["N", 0.8437, 0.1515, 0.3673], ["O", 0.3526, 0.533, 0.3536], ["O", 0.0456, 0.844, 0.1424], ["Ga", 0.6219, 0.3451, 0.5789], ["O", 0.9031, 0.0059, 0.1394], ["O", 0.1391, 0.0684, 0.0741], ["N", 0.3195, 0.0967, 0.4964], ["O", 0.6619, 0.7792, 0.7078], ["O", 0.3902, 0.1107, 0.0428], ["Y", 0.1116, 0.27, 0.2331], ["Y", 0.5941, 0.738, 0.2445], ["Y", 0.2927, 0.4973, 0.1567], ["Y", 0.0275, 0.9552, 0.6653], ["Y", 0.4341, 0.6568, 0.9122], ["N", 0.3225, 0.7828, 0.7802], ["O", 0.1312, 0.4697, 0.2662], ["O", 0.4181, 0.5917, 0.7016], ["N", 0.0036, 0.127, 0.5883], ["Y", 0.6048, 0.3804, 0.182], ["O", 0.7839, 0.4111, 0.3216], ["Y", 0.9151, 0.7801, 0.2733], ["Ga", 0.6633, 0.8741, 0.0334], ["Y", 0.4788, 0.9392, 0.3803], ["O", 0.9773, 0.4763, 0.4839], ["N", 0.8757, 0.9285, 0.393], ["O", 0.4474, 0.43, 0.1218], ["O", 0.9218, 0.6155, 0.1462], ["O", 0.8859, 0.8447, 0.6504], ["Y", 0.1921, 0.2168, 0.5736], ["Ga", 0.2798, 0.0196, 0.111], ["O", 0.9468, 0.3321, 0.1815], ["Y", 0.7117, 0.6188, 0.0204], ["O", 0.2487, 0.6756, 0.1184], ["Y", 0.8354, 0.4606, 0.7036], ["O", 0.705, 0.2222, 0.1742], ["O", 0.1815, 0.9811, 0.7896], ["N", 0.5367, 0.2127, 0.5737], ["O", 0.7563, 0.7238, 0.341], ["Y", 0.6923, 0.1187, 0.5039], ["O", 0.6261, 0.9485, 0.5157], ["N", 0.0945, 0.0837, 0.326], ["N", 0.1525, 0.9101, 0.5178], ["Y", 0.324, 0.4308, 0.7517], ["Ga", 0.4422, 0.182, 0.4332], ["O", 0.4211, 0.7688, 0.2785], ["O", 0.5837, 0.5721, 0.8793], ["Ga", 0.05, 0.9977, 0.1934], ["O", 0.7349, 0.0824, 0.6938], ["N", 0.2534, 0.6709, 0.4999], ["O", 0.5638, 0.7391, 0.05], ["Y", 0.5909, 0.6101, 0.6551], ["Ga", 0.1389, 0.7645, 0.467], ["Ga", 0.9314, 0.6229, 0.5315], ["Y", 0.3827, 0.2982, 0.0017], ["Ga", 0.3972, 0.6971, 0.4311], ["Ga", 0.7964, 0.0028, 0.2681], ["Ga", 0.2926, 0.6719, 0.6654], ["N", 0.0698, 0.7613, 0.8829], ["N", 0.298, 0.9498, 0.2586], ["N", 0.7898, 0.8033, 0.9682], ["Y", 0.1769, 0.4921, 0.4633], ["Ga", 0.3128, 0.8131, 0.1657], ["O", 0.4532, 0.3082, 0.8056], ["N", 0.0551, 0.5003, 0.9192], ["Y", 0.893, 0.4025, 0.9908], ["N", 0.7774, 0.6154, 0.5738], ["N", 0.587, 0.9801, 0.9504], ["O", 0.9669, 0.0365, 0.8423], ["O", 0.2346, 0.317, 0.1104], ["N", 0.4426, 0.0362, 0.7638], ["Ga", 0.8224, 0.2676, 0.2621], ["Y", 0.9572, 0.5007, 0.2851], ["O", 0.5522, 0.6779, 0.4506], ["O", 0.5447, 0.105, 0.3409], ["O", 0.1133, 0.3066, 0.4328], ["Y", 0.6171, 0.9531, 0.7431], ["O", 0.4093, 0.8431, 0.5192], ["O", 0.9658, 0.6169, 0.6929], ["Y", 0.1245, 0.1344, 0.8927], ["Y", 0.9411, 0.2926, 0.507], ["Y", 0.626, 0.3844, 0.8859], ["O", 0.1871, 0.5513, 0.6995], ["O", 0.5553, 0.2658, 0.0242], ["O", 0.7681, 0.3026, 0.5676], ["N", 0.3148, 0.8934, 0.0082]]}, "run_times": ["r²SCAN and HSE06 on the channel's crystal in our DFT code (8 atoms): 8 s on 16 vCPUs (Intel Xeon).", "melt, quench and vibrations of the glass with PET-MAD, 6 runs (115 atoms): 1,914 to 2,595 s each on 4 vCPUs (AMD EPYC).", "r²SCAN relaxation of the glass in our DFT code, 6 runs (115 atoms): 233 to 635 s each on 16 vCPUs (Intel Xeon).", "levels of the glass in our DFT code, once with HSE06 and twice with dielectric-dependent PBE0, 6 runs (115 atoms): 401 to 928 s each on 16 vCPUs (Intel Xeon).", "melt and quench of the insulator on the channel with PET-MAD, 10 runs (282 atoms): 1,161 to 1,772 s each on 16 vCPUs (AMD EPYC).", "r²SCAN relaxation of the stack in our DFT code, 10 runs (378 atoms): 266 to 667 s each on 16 vCPUs (Intel Xeon)."]}